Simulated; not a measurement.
{"formula": "CsH2PO2", "space_group": "Pnma", "property": "core-level binding energy in X-ray photoemission", "of": {"line": "O 1s"}, "method": {"name": "HSE06 without the valence electrons' spin–orbit coupling, with a core electron taken out of one atom in a supercell of 48 atoms, and the valence electrons relaxed (ΔSCF)", "program": "dft", "known_error": "In our tests without moments, this calculation in HSE06 missed 25 measured lines of B to Ti by 0.45 eV on average, mostly on the low side."}, "notes": ["The hole leaves the supercell charged. The DFT code adds 0.94 eV for its periodic images, with the electrons' permittivity of 2.2 to 2.4 that it gives in r²SCAN.", "Counted from the valence band's top, an energy tells as much of that top as of the atom's charge, and a spectrum that is counted from the Fermi level would lie higher.", "The energies are the calculation's own, with no measured line to set their scale. In the supercell, the DFT code's search for a lower state of the electrons was off. Satellites, vibrations and surfaces are left out.", "The remaining notes are on the crystal's structure and ground state.", "The gap in r²SCAN is typically 20 to 30% too narrow, by our tests."], "structure": {"cell": {"a": 8.386, "b": 6.719, "c": 7.878}, "sites": [["Cs", "4c", 0.1317, 0.25, 0.1393], ["H", "4c", 0.2456, 0.25, 0.551], ["H", "4c", 0.4833, 0.25, 0.9424], ["P", "4c", 0.1167, 0.25, 0.6693], ["O", "8d", 0.1194, 0.057, 0.766]], "relaxed_in": "r²SCAN", "starting_structure": "a measured one from the Crystallography Open Database"}, "values": {"binding_energy_from_the_valence_band_top_eV": 527.39, "counted_from": "the valence band's top"}, "ground_state": {"method": "r²SCAN", "program": "dft", "energy_above_hull_meV_per_atom": 41, "magnetic_order": "none"}, "notes_on_the_results": {"notes": ["The same calculation in plain r²SCAN gives 528.81 eV. Part of that difference is the core's own, and alike in all of the element's crystals."]}, "run_times": {"this_property": ["HSE06 single point (24 atoms, 18 k-points): 19 s on 16 vCPUs (AMD EPYC).", "r²SCAN DFPT permittivity and Born charges with their ground state (24 atoms, 24 k-points, further k-points of its own for the field's response): 8 s on 16 vCPUs (AMD EPYC).", "pydefect, image-charge correction: 2 s on 4 vCPUs (AMD EPYC).", "HSE06 ΔSCF core-level binding energy from a ground state and a spin-polarised core-hole run (48 atoms, 9 k-points): 15 min on 32 vCPUs (AMD EPYC).", "r²SCAN single point (24 atoms, 18 k-points): 10 s on 4 vCPUs (AMD EPYC).", "r²SCAN ΔSCF core-level binding energy from a ground state and a spin-polarised core-hole run (48 atoms, 9 k-points): 75 s on 16 vCPUs (AMD EPYC).", "Together these used 8.3 vCPU-hours."]}}